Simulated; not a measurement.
{"formula": "CsNaV2O6", "space_group": "C2/c", "property": "relaxed structure and formation energy", "method": {"name": "r²SCAN", "program": "dft", "known_error": "On oxides and halides in our tests, it missed measured formation enthalpies by 0.07 eV per atom and volumes by 1% on average. Its competing phases and elements may have used any of our builds. Put on one zero, their energies agreed within 0.13 meV per atom in nine of ten, but about one magnetic run in fifty ended in another state."}, "notes": ["A learned potential took the relaxation's first steps, and DFT finished it. No distortion of lower symmetry was looked for, except any that an order of spins or orbitals brings, so the crystal may be unstable against one.", "The hull is built from a list of measured and predicted phases of these elements, in the same method. Most of those were relaxed by a learned potential and then loosely by DFT, which in a few left the potential's cell as it was.", "In our tests the cohesive energies of 22 transition metals missed by 0.4 eV per atom on average, and a compound carries its elements' errors in proportion.", "A label such as O1 counts that element's sites, in the structure's order.", "The formation energy is relative to bcc Cs, bcc Na, bcc V and O₂ molecules.", "Our list of phases has no other structure of this formula, so none was compared.", "In a chromate or an alkali metal's vanadate, the gap in r²SCAN can be too wide, as four were by 15 to 23% in our tests."], "structure": {"cell": {"a": 10.476, "b": 12.505, "c": 5.852, "beta": 103.45}, "sites": [["Cs", "4e", 0, 0.1115, 0.25], ["Na", "4e", 0, 0.7489, 0.25], ["V", "8f", 0.1946, 0.4247, 0.1747], ["O", "8f", 0.1072, 0.3166, 0.0979], ["O", "8f", 0.148, 0.1075, 0.7684], ["O", "8f", 0.1619, 0.4808, 0.4388]], "relaxed_in": "r²SCAN", "before_relaxation": {"source": "a calculated one from the Alexandria database", "space_group": "C2/c", "cell": {"a": 10.995, "b": 12.516, "c": 6.019, "beta": 105.17}, "sites": [["Cs", "4e", 0, 0.1134, 0.25], ["Na", "4e", 0, 0.7451, 0.25], ["V", "8f", 0.2011, 0.4233, 0.1747], ["O", "8f", 0.111, 0.3146, 0.1023], ["O", "8f", 0.1454, 0.1123, 0.7571], ["O", "8f", 0.171, 0.4865, 0.4294]]}}, "values": {"formation_energy_eV_per_atom": -2.473, "energy_above_hull_meV_per_atom": 56, "cohesive_energy_eV_per_atom": 5.29, "band_gap_eV": 3.33, "gap_is_direct": false, "least_direct_gap_eV": 3.35, "density_g_per_cm3": 3.15, "volume_Å3_per_atom": 18.64, "magnetic_order": "none", "dimensions_of_bonding": 3, "is_polar": false, "nearest_neighbours_Å": {"V–O": 1.64, "Na–O": 2.24, "Cs–O": 3.02}, "neighbours": {"Cs": "10 O (6 at 3.02 to 3.14 and 4 at 3.52 to 3.77 Å) and 2 Na at 3.41 Å [2 more O at 4.27 Å]", "Na": "4 O (2 at 2.24 and 2 at 2.36 Å) [NaO₄, with angles of 81, 93, 120 and 137°]", "V": "4 O at 1.64 to 1.80 Å [VO₄ tetrahedron, uneven bonds]", "O1": "1 V at 1.64 Å, 1 Na at 2.24 Å and 1 Cs at 3.02 Å", "O2": "1 V at 1.65 Å, 1 Na at 2.36 Å and 3 Cs (1 at 3.07, 1 at 3.14 and 1 at 3.52 Å)", "O3": "2 V at 1.79 and 1.80 Å (151° apart) and 1 Cs at 3.77 Å"}, "shortest_distances_of_other_pairs_Å": {"V–V": 3.48, "Na–V": 3.56, "Cs–V": 3.9}, "lowest_mixture_of_other_formulas": [{"formula": "CsVO3", "space_group": "Pbcm", "share_of_atoms": 0.5, "formation_energy_eV_per_atom": -2.556, "structure_is_from": "the Materials Project"}, {"formula": "NaVO3", "space_group": "C2/c", "share_of_atoms": 0.5, "formation_energy_eV_per_atom": -2.502, "structure_is_from": "the Materials Project"}], "energy_above_that_mixture_meV_per_atom": 56}, "notes_on_the_results": {"notes": ["Through its 4 O, Na shares corners with 4 V. Through its 4 O, V shares corners with 2 Na and 2 V (V–O–V 151°). That count leaves out Cs.", "No moments survive from a start with parallel spins.", "The band gap is indirect, from a point near k = (0.01, 1, −0.27) to the zone-boundary point k = (0, 1, 0). At their nearest, the two edges' k-points lie 0.30 Å⁻¹ apart. The least direct gap lies at the zone-boundary point k = (0, 1, 0). Here k is in the reciprocal axes of the conventional cell."]}, "run_times": {"relaxation_and_ground_state": ["The learned potential PET-OMat, first guess at the structure, which DFT may not use (20 atoms): 12 s on 4 vCPUs (AMD EPYC).", "r²SCAN single point (20 atoms, 24 k-points, spin-polarised): 30 s on 4 vCPUs (Intel Xeon).", "r²SCAN single point (20 atoms, 120 k-points): 18 s on 16 vCPUs (Intel Xeon).", "r²SCAN relaxation (20 atoms, 24 k-points, 9 steps): 14 s on 16 vCPUs (Intel Xeon).", "r²SCAN single point with band energies (20 atoms, 30 k-points, bands at 65 k-points): 16 s on 16 vCPUs (Intel Xeon).", "r²SCAN single point with band energies (20 atoms, 30 k-points, bands at 16 k-points): 19 s on 4 vCPUs (Intel Xeon).", "Together these used 17 vCPU-minutes."]}}